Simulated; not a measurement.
{"material": "amorphous Zr₅₀N₄₀Ta₁₀", "nominal_atomic_percent": {"N": 40.0, "Ta": 10.0, "Zr": 50.0}, "how_its_cells_were_made": "The learned potential PET-MAD-S 1.6 cooled 6 melts of about 100 atoms (starting temperature 3900 to 4500 K) at 90 to 810 K/ps, with its pressure corrected to DFT's, to 45% of their starting temperature, and then to 300 K in a few ps. VASP, in r²SCAN at one k-point, without spin, then relaxed each glass's atoms and volume at 0 K. Springs keep nitrogen atoms from pairing while a cell is hot, so a real melt might lose that nitrogen as gas. So fast a quench leaves more disorder than a real glass has, and the composition may really crystallise or unmix.", "cell": "Number 5 of 6. One cell's values scatter about the glass's.", "atoms_in_the_cell": {"N": 40, "Ta": 10, "Zr": 50}, "structure": {"method": "A learned potential's quench, relaxed in r²SCAN by VASP.", "cubic_cell_side_angstrom": 11.436, "positions_angstrom": {"N": [[3.1, 8.07, 3.06], [6.54, 3.64, 0.97], [3.61, 3.8, 2.05], [10.1, 9.77, 3.29], [9.51, 6.37, 4.79], [7.38, 8.03, 3.0], [4.48, 0.32, 1.23], [5.13, 9.08, 11.05], [5.83, 7.69, 5.8], [1.79, 8.41, 5.8], [3.19, 6.17, 6.67], [2.02, 8.48, 0.13], [10.97, 8.02, 7.15], [9.03, 1.79, 0.06], [4.45, 10.17, 5.01], [1.09, 0.32, 3.81], [9.51, 4.35, 7.77], [8.43, 11.21, 5.72], [4.95, 3.94, 7.23], [10.65, 11.02, 0.36], [10.71, 10.18, 8.92], [10.13, 7.7, 11.37], [7.2, 2.8, 9.04], [6.53, 5.99, 9.24], [5.93, 5.62, 3.55], [2.09, 10.74, 9.11], [9.64, 3.38, 3.94], [11.06, 3.66, 1.61], [1.69, 5.5, 3.11], [5.06, 9.56, 7.98], [4.03, 1.73, 3.98], [2.9, 1.83, 8.68], [7.75, 2.85, 5.98], [0.67, 2.79, 7.13], [0.36, 6.27, 9.63], [7.42, 10.98, 0.0], [5.63, 0.91, 7.29], [9.13, 5.68, 1.98], [8.73, 7.83, 8.64], [7.8, 10.68, 8.47]], "Ta": [[4.37, 4.12, 0.16], [1.63, 4.25, 1.42], [10.52, 11.24, 4.85], [5.38, 7.05, 10.97], [10.69, 7.93, 9.4], [7.63, 7.32, 5.01], [2.27, 6.66, 4.71], [6.77, 4.35, 10.49], [5.15, 0.04, 3.38], [11.19, 2.11, 3.24]], "Zr": [[8.0, 1.51, 4.22], [7.92, 4.53, 4.53], [9.51, 7.91, 1.97], [9.21, 11.27, 10.11], [1.54, 1.41, 5.61], [6.68, 7.72, 7.92], [9.59, 6.4, 6.99], [0.01, 4.37, 8.6], [8.98, 0.15, 1.63], [3.89, 8.37, 6.58], [9.21, 2.97, 9.72], [0.28, 10.62, 2.2], [2.2, 3.31, 10.04], [2.24, 6.43, 10.77], [6.72, 9.27, 1.16], [5.0, 5.54, 5.51], [11.33, 1.82, 0.27], [3.57, 9.61, 1.25], [10.7, 5.46, 0.12], [11.06, 8.18, 4.94], [7.2, 4.39, 7.52], [4.36, 5.62, 8.65], [1.28, 7.53, 1.97], [10.25, 2.99, 6.1], [10.84, 5.27, 3.4], [5.06, 2.43, 8.87], [2.62, 3.91, 6.99], [7.01, 6.03, 1.8], [2.67, 3.66, 4.05], [6.09, 10.55, 9.73], [5.56, 3.37, 2.88], [6.25, 1.38, 0.55], [8.2, 6.91, 10.48], [0.75, 10.03, 10.65], [1.42, 6.85, 7.66], [8.81, 3.38, 1.64], [2.42, 9.92, 4.29], [3.21, 0.64, 10.7], [3.44, 9.01, 9.53], [7.79, 1.25, 7.46], [9.28, 9.69, 7.27], [2.66, 1.2, 2.34], [0.62, 1.07, 8.55], [3.92, 6.04, 2.43], [5.19, 8.37, 3.75], [6.23, 10.47, 6.25], [5.28, 2.34, 5.68], [0.99, 9.75, 7.36], [3.6, 0.05, 7.64], [8.13, 9.87, 4.0]]}}, "density": {"method": "The volume that VASP's r²SCAN gave after the learned potential's quench.", "known_error": "Against 31 measured amorphous metals it was 3% high on average, and its root-mean-square error in a change was 9%.", "g_per_cm3": 7.7}, "resistivity": {"method": "Calculated by the Kubo–Greenwood formula, in r²SCAN without spin, by our plane-wave PAW DFT code, at 500 eV on a shifted 3×3×3 mesh. The formula's delta function is broadened to a half-width of 0.1 eV at 1/e of its height. The conductivity is averaged over the axes. The structure is VASP's relaxed one, with no thermal motion, so the temperature enters only by the Fermi function. Spin–orbit coupling, localisation beyond the cell, and a real sample's impurities, voids and surfaces are left out.", "known_error": "It narrowly missed our bar on 93 measured amorphous metals with under 40% of Mn, Fe and Co. It was about 10% low on average, and the root-mean-square error of the logarithm was 26% (32% among films), against 53% for one constant. By a split made afterwards, the 71 that are based on transition metals give 21% against 28%, with 83% of clearly different pairs in the right order, where our bar is 85%. All ten that measure over 300 µΩ cm came out at 0.4 to 0.7 of that. Only one of the 93 held nitrogen, and none was a boride or phosphide of an early transition metal.", "cautions": ["Some of these results are doubtful; see the notes after them."], "at_300_k_microohm_cm": 315.0, "at_other_broadenings_microohm_cm": {"0.05 eV": 366.0, "0.2 eV": 290.0, "0.4 eV": 268.0}, "notes_on_the_results": {"cautions": ["In this cell, Bragg reflections are stronger than in most of our glasses, and such partial order can lower the resistivity.", "In this cell, the program found no broadening at which the conductivity is level at 300 K.", "The ten checked alloys that were calculated at over 200 µΩ cm came out at 0.5 to 1.4 of their measured values, and mostly too low."]}}, "density_of_states": {"method": "Our sums over the same levels, in r²SCAN without spin, by our plane-wave PAW DFT code, each broadened by exp(−x²/s²) with s = 0.15 eV, and counting both spins.", "known_error": "It wasn't checked against measurements. A measured Sommerfeld coefficient is larger than the bare one, by the electrons' coupling to vibrations and spins.", "at_the_fermi_level_per_ev_and_atom": 0.4}, "run_times": ["r²SCAN ground state and Kubo–Greenwood sums in our DFT code (100 atoms): 165 s on 16 vCPUs (AMD EPYC)."]}